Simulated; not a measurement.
{"formula": "Mg2Pt4ZnSi3", "space_group": "P-4m2", "property": "Bader charges", "method": {"name": "r²SCAN, with Bader's analysis of the density", "program": "our DFT code", "known_error": "In our tests on over 100 crystals, our DFT code's and VASP's mean charges of an element differed by 0.01 e in the median, and by about 0.3 e at most, in perchlorates, where our DFT code's match a calculation with all the electrons."}, "notes": ["Sites are numbered by element in the order of the structure's list, and are given only where an element's atoms differ by 0.05 e or more.", "A Bader charge is not an oxidation state: in a salt it's usually smaller, and in an alloy it also counts how the atoms share the space.", "Our own script averages the atoms' charges, and gives any maximum of the density on a bond between two like atoms of a non-metal or metalloid to those atoms.", "Electrons between the atoms, as in an electride, count as an atom's unless the density has a maximum there.", "The values leave out spin–orbit coupling."], "structure": {"cell": {"a": 3.898, "c": 10.795}, "sites": [["Mg", "2g", 0, 0.5, 0.2702], ["Pt", "1a", 0, 0, 0], ["Pt", "1b", 0.5, 0.5, 0], ["Pt", "2g", 0, 0.5, 0.6506], ["Zn", "1c", 0.5, 0.5, 0.5], ["Si", "1d", 0, 0, 0.5], ["Si", "2g", 0, 0.5, 0.8637]], "relaxed_in": "r²SCAN", "starting_structure": "a calculated one from the Alexandria database"}, "values": {"mean_charges_e": {"Mg": 1.65, "Pt": -1.66, "Zn": 0.47, "Si": 0.95}, "charges_of_unlike_sites_e": {"Pt1": -1.18, "Pt2": -1.18, "Pt3": -2.14, "Si1": 0.48, "Si2": 1.19}, "mean_basin_volumes_Å3": {"Mg": 6.4, "Pt": 25.2, "Zn": 12.0, "Si": 12.8}}, "ground_state": {"method": "r²SCAN", "program": "our DFT code", "energy_above_hull_meV_per_atom": 100, "magnetic_order": "none"}, "run_times": {"this_property": ["Our DFT code, r²SCAN single point with Bader charges (10 atoms, 588 k-points): 62 s on 4 vCPUs (Intel Xeon)."]}}